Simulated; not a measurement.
{"formula": "Sn3P4", "space_group": "R-3m", "property": "relaxed structure and formation energy", "method": {"name": "r²SCAN+rVV10", "program": "dft"}, "notes": ["A learned potential took the relaxation's first steps, and DFT finished it. No distortion of lower symmetry was looked for, except any that an order of spins or orbitals brings, so the crystal may be unstable against one.", "The values with spin–orbit coupling rest on a further run, with no atom moved. All the others leave it out.", "The hull is built from a list of measured and predicted phases of these elements, in the same method. Most of those were relaxed by a learned potential and then loosely by DFT, which in a few left the potential's cell as it was.", "The states at the Fermi level are averaged over about 0.1 eV.", "A label such as Sn1 counts that element's sites, in the structure's order.", "The formation energy is relative to grey Sn and black P (measured enthalpies usually start from red P or else from white P, which lies higher)."], "values": {"formation_energy_eV_per_atom": 0.03, "energy_above_hull_meV_per_atom": 94, "cohesive_energy_eV_per_atom": 3.48, "band_gap_eV": 0.0, "states_at_fermi_level_per_eV_per_atom": 0.21, "unenhanced_sommerfeld_coefficient_mJ_per_K2_per_mol_of_atoms": 0.5, "density_g_per_cm3": 4.76, "volume_Å3_per_atom": 23.91, "magnetic_order": "none", "formation_energy_with_spin_orbit_eV_per_atom": 0.035, "band_gap_with_spin_orbit_eV": 0.0, "states_at_fermi_level_with_spin_orbit_per_eV_per_atom": 0.21, "dimensions_of_bonding": 3, "is_polar": false, "nearest_neighbours_Å": {"P–P": 2.15, "Sn–P": 2.65}, "neighbours": {"Sn1": "6 P at 2.69 Å [SnP₆ octahedron, angles 82 to 98°]", "Sn2": "3 P at 2.65 Å and 3 Sn at 3.29 Å", "P1": "1 P at 2.15 Å and 3 Sn at 2.69 Å", "P2": "1 P at 2.15 Å and 3 Sn at 2.65 Å"}, "lowest_mixture_of_other_formulas": [{"formula": "SnP", "space_group": "P-3", "share_of_atoms": 0.571, "formation_energy_eV_per_atom": -0.064, "structure_is_from": "our own calculations"}, {"formula": "SnP2", "space_group": "Pa-3", "share_of_atoms": 0.429, "formation_energy_eV_per_atom": -0.064, "structure_is_by_analogy": true}], "energy_above_that_mixture_meV_per_atom": 94}, "structure": {"cell": {"a": 4.074, "c": 34.93}, "sites": [["Sn", "3a", 0, 0, 0], ["Sn", "6c", 0, 0, 0.1336], ["P", "6c", 0, 0, 0.3709], ["P", "6c", 0, 0, 0.4323]], "relaxed_in": "r²SCAN+rVV10", "before_relaxation": {"source": "a calculated one from the Alexandria database", "space_group": "R-3m", "cell": {"a": 4.148, "c": 35.155}, "sites": [["Sn", "3a", 0, 0, 0], ["Sn", "6c", 0, 0, 0.1329], ["P", "6c", 0, 0, 0.3702], ["P", "6c", 0, 0, 0.4319]]}}, "notes_on_the_results": {"notes": ["Through its 6 P, Sn1 shares edges with 6 Sn. Through its 3 P, Sn2 shares corners with 6 Sn (Sn–P–Sn 101°).", "Another structure of this formula, one built by analogy with a form of Sn₃As₄, in space group P-43m, lies 5 meV per atom below the crystal, which counts as a tie, and its volume is about 4% larger.", "No moments survive from a start with parallel spins.", "It has no gap, as the valence and conduction bands overlap, by at least 0.54 eV.", "With spin–orbit coupling it has no gap, as the valence and conduction bands overlap by at least 0.54 eV. Without it there is none, as they overlap by at least 0.54 eV. The two overlaps come from different k-points, so a change in them needn't all be the coupling's."], "on_the_method": {"known_error": "On compounds with a large volume per atom in our tests, it missed measured formation enthalpies by 0.06 eV per atom and volumes by 1.7% on average. Its competing phases and elements may have used any of our builds. Put on one zero, their energies agreed within 0.13 meV per atom in nine of ten, but about one magnetic run in fifty ended in another state."}}, "run_times": {"relaxation_and_ground_state": ["The learned potential PET-MAD, first guess at the structure, which DFT may not use (7 atoms): 16 s on 4 vCPUs (AMD EPYC).", "r²SCAN+rVV10 single point, 3 runs (7 atoms): from 6 s (196 k-points, light settings) to 7 s (196 k-points, spin-polarised, light settings) on 4 vCPUs (AMD EPYC), summing to 20 s.", "r²SCAN+rVV10 relaxation, 2 runs (7 atoms): 9 s (675 k-points, 5 steps) and 10 s (338 k-points, 7 steps) on 16 vCPUs.", "r²SCAN+rVV10 single point with band energies, 2 runs (7 atoms, 338 k-points): 6 s (bands at 140 k-points) and 13 s (bands at 498 k-points) on 16 vCPUs (AMD EPYC).", "r²SCAN+rVV10 single point with band energies, 2 runs (7 atoms, 338 k-points): 9 s (bands at 12 k-points) and 11 s (bands at 30 k-points) on 4 vCPUs (AMD EPYC).", "r²SCAN+rVV10 single point with density of states (7 atoms, 98 k-points, 784-point k-mesh for the density of states): 11 s on 4 vCPUs (AMD EPYC).", "r²SCAN+rVV10+SOC single point with density of states (7 atoms, 98 k-points, 784-point k-mesh for the density of states): 10 s on 16 vCPUs (AMD EPYC).", "r²SCAN+rVV10+SOC single point with band energies (7 atoms, 98 k-points, bands at 11 k-points): 11 s on 16 vCPUs (Intel Xeon).", "Together these used 20 vCPU-minutes."]}}